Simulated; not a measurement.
{"molecule": "Si(OMe)3(acac)", "what": "The cross section and rate for the ionisation of (acetylacetonato)trimethoxysilane by electrons, with its polarisability, in the gas", "formula": "C8H16O5Si", "ligands": {"OMe": "methoxo", "acac": "acetylacetonato"}, "about": "Each species is calculated as one molecule in vacuum, in its lowest form found. Molecules are chosen to fill series, and some have never been made.", "series": ["The ions of Si(acac)X3, in the gas", "The ions of Si(OMe)3X, in the gas"], "method": {"structure": "The lowest form found of the neutral, a singlet, from starts that the learned potential OrbMol-v2 proposed. It was relaxed in ωB97X-D3(BJ), in PySCF.", "cross_section": "The binary-encounter-Bethe (BEB) model of Kim and Rudd (Phys. Rev. A 50, 3954), a formula with no fitted constant, on the binding and kinetic energies of Hartree–Fock orbitals from PySCF 2.15.1. Those are in def2-TZVP. The level with the largest share (86%) of the orbital that ωB97X-D3(BJ)'s ion lacks is moved to ωB97M-V's vertical ionisation energy, as is any that lies above that, and the others keep Hartree–Fock's energies, which are often too deep. The rates depend strongly on those levels, so they're rougher than the peak. It's the total over all the ions that a collision gives, but leaves out excitation followed by autoionisation. Orbitals of like energies are listed together. Atoms beyond Ne have that basis uncontracted, and SBKJC core potentials, after Huo and Kim (Chem. Phys. Lett. 319, 576). Ionisation from those cores is left out.", "on_G₀W₀'s_levels": "The same sum, on ωB97X-D3(BJ)'s orbitals in that basis, with their binding energies from PySCF's G₀W₀ (density-fitted, by analytic continuation), and with no level moved. Each estimates a band of the photoelectron spectrum, without spin–orbit coupling, though beyond about 20 eV a real band often breaks up into satellites. Levels that DFT puts deeper than 40 eV only keep DFT's energies, and are marked so. A level's make-up is Löwdin's, in the free atoms' orbitals.", "dipole_and_polarisability": "ωB97M-V without its VV10 term, in PySCF, with all electrons in x2c-TZVPPall and diffuse functions. The polarisability is the electronic part alone, from the dipole in small static fields."}, "checks_against_measurements": ["On 13 measured peak cross sections of main-group molecules (etchants, CO2 and halides of Si, Ga, Ge and Sn), BEB on Hartree–Fock's levels is off by a mean of 1.54 Å² (20.6%), and it misses the limits that were set beforehand (20% in values, 50% in their differences, and 85% of those with the right sign). Its mean signed error is -9.8%, and its largest is 3.71 Å². Its differences between related molecules are 38% off, and 10 of the 11 that are clearly not zero have the right sign. On those 13, BEB on G₀W₀'s levels is off by 22.7%, and misses the limits too. On 7 more (alcohols, oxides of nitrogen and C2H2), which are too few to judge, the two are off by 12.5% and 20.6%, or 16.1% and 19.5% with a rough value for SiMe4.", "The rates, and the cross sections away from the peak, aren't checked.", "On 240 measured photoelectron bands up to 20 eV, of 50 small closed-shell molecules with no metal (matched in order), G₀W₀ is off by a mean of 0.24 eV (1.6%) and at most 1.0 eV, which passes the limit of 3% that was set beforehand. On 58 measured first bands of closed shells, many with heavy atoms, G₀W₀ is off by a mean of 0.15 eV (1.3%) and at most 0.5 eV, which passes the limit of 3% that was set beforehand. Radicals' aren't checked.", "On 16 measured polarisabilities (of hydrides, halides, three metallocenes and OsO4), ωB97M-V is off by a mean of 0.31 Å³ (3.6%), which passes the limit of 6% that was set beforehand, as do its trends. It had no case like this one, so this counts as unchecked."], "vertical_ionisation_energy_eV": {"ωB97M-V": 9.08, "PBE0-D3(BJ)": 8.61, "r²SCAN-D4": 8.27, "B2GP-PLYP-D3(BJ)": 9.15}, "Hartree–Fock_orbitals_[binding_eV,kinetic_eV,electrons]": [[9.9, 39.3, 2, "moved to the ionisation energy"], [11.1, 52.5, 2], [11.6, 52.7, 4], [11.9, 55.2, 2], [12.1, 49.3, 2], [12.3, 54.0, 2], [12.6, 51.8, 2], [14.2, 49.7, 4], [15.0, 41.8, 4], [15.3, 37.6, 4], [15.6, 37.2, 2], [15.9, 32.1, 2], [16.1, 39.8, 4], [16.3, 37.1, 4], [16.8, 38.2, 4], [17.2, 39.4, 4], [17.9, 39.8, 2], [18.4, 43.4, 2], [19.0, 39.2, 2], [19.7, 46.5, 2], [21.9, 48.0, 2], [22.6, 48.1, 2], [24.2, 41.8, 4], [24.9, 39.8, 2], [26.7, 37.7, 2], [28.1, 40.4, 2], [29.7, 45.1, 2], [35.1, 71.2, 2], [36.1, 68.2, 4], [38.0, 72.2, 2], [38.9, 66.2, 2], [306.8, 436.0, 16], [558.8, 794.3, 10]], "BEB_cross_section_Å²": {"10 eV": 0.134, "12 eV": 0.56, "15 eV": 2.35, "20 eV": 7.57, "30 eV": 16.8, "50 eV": 25.5, "70 eV": 28.1, "100 eV": 28.3, "200 eV": 23.4, "500 eV": 14.2, "1000 eV": 8.72}, "its_peak": {"eV": 85, "Å²": 28.5}, "BEB_rate_coefficient_for_Maxwellian_electrons_m³_per_s": {"kT = 2 eV": {"value": 4.2e-16, "with_the_methods'_highest_and_lowest_ionisation_energies": [4.1e-16, 5.6e-16]}, "kT = 3 eV": {"value": 3.7e-15, "with_the_methods'_highest_and_lowest_ionisation_energies": [3.7e-15, 4.3e-15]}, "kT = 5 eV": {"value": 2.8e-14, "with_the_methods'_highest_and_lowest_ionisation_energies": [2.8e-14, 3e-14]}, "kT = 10 eV": {"value": 1.6e-13, "with_the_methods'_highest_and_lowest_ionisation_energies": [1.6e-13, 1.7e-13]}}, "on_G₀W₀'s_levels": {"G₀W₀_levels_[binding_eV,kinetic_eV,electrons,make-up]": [[9.3, 53.2, 2, "58% O 2p, 31% C 2p"], [9.8, 49.7, 2, "54% O 2p, 33% C 2p"], [10.2, 55.5, 2, "68% O 2p"], [10.5, 57.3, 4, "66% O 2p"], [10.9, 52.5, 2, "64% O 2p"], [10.9, 58.0, 2, "66% O 2p"], [11.2, 54.8, 2, "62% O 2p"], [12.5, 55.7, 2, "61% O 2p, 22% C 2p"], [12.9, 48.4, 2, "50% O 2p, 33% C 2p"], [13.6, 42.9, 2, "40% C 2p, 35% O 2p"], [14.1, 38.0, 6, "49% C 2p, 26% H 1s"], [14.4, 37.9, 2, "49% C 2p, 25% H 1s"], [14.9, 36.8, 10, "47% C 2p, 25% O 2p"], [15.5, 37.3, 6, "50% C 2p, 26% O 2p"], [15.8, 39.0, 2, "42% C 2p, 37% O 2p"], [16.3, 37.8, 2, "42% C 2p, 39% O 2p"], [16.8, 43.9, 2, "39% O 2p, 29% C 2p"], [17.0, 37.6, 2, "48% C 2p, 23% O 2p"], [17.6, 46.6, 2, "42% C 2p, 40% O 2p"], [19.5, 48.1, 2, "34% O 2p, 23% C 2p"], [20.0, 48.9, 2, "25% O 2p, 25% C 2p"], [21.6, 43.7, 4, "36% C 2s, 30% H 1s"], [22.3, 40.6, 2, "35% C 2s, 27% O 2p"], [23.2, 38.8, 2, "43% C 2s, 32% C 2p"], [24.5, 41.5, 2, "48% C 2s, 22% C 2p"], [25.4, 46.1, 2, "55% C 2s, 20% C 2p"], [29.7, 71.3, 2, "66% O 2s"], [30.6, 68.1, 4, "64% O 2s"], [32.0, 73.0, 2, "60% O 2s"], [32.8, 66.0, 2, "55% O 2s"], [280.6, 435.5, 16, "99% C 1s", "DFT's"], [522.5, 793.8, 10, "100% O 1s", "DFT's"]], "BEB_cross_section_Å²": {"10 eV": 0.0897, "12 eV": 1.16, "15 eV": 3.73, "20 eV": 10.6, "30 eV": 21.1, "50 eV": 30.5, "70 eV": 33.0, "100 eV": 32.8, "200 eV": 26.8, "500 eV": 16.1, "1000 eV": 9.82}, "its_peak": {"eV": 80, "Å²": 33.3}, "BEB_rate_coefficient_for_Maxwellian_electrons_m³_per_s": {"kT = 2 eV": 6.5e-16, "kT = 3 eV": 5.6e-15, "kT = 5 eV": 3.8e-14, "kT = 10 eV": 2.1e-13}, "agreement": "Its first level, at 9.32 eV, is 3% above ωB97M-V's vertical ionisation energy. Its peak is 17% above that on Hartree–Fock's levels, and its rate at kT = 3 eV is 48% above theirs."}, "in_ωB97M-V": {"dipole_moment_D": 4.74, "mean_polarisability_Å³": 21.1}, "atoms_in_ωB97X-D3(BJ)_Å": "Si 0.000 0.000 0.000; C 0.463 1.888 2.001; O 0.857 0.961 1.018; H -0.055 1.397 2.840; H -0.205 2.663 1.592; H 1.372 2.378 2.385; C 2.336 0.213 -1.352; O 1.318 -0.604 -0.833; H 3.058 -0.422 -1.893; H 1.938 0.961 -2.064; H 2.872 0.752 -0.552; C -0.093 -2.712 0.097; O -0.690 -1.454 0.353; H 0.891 -2.800 0.583; H -0.764 -3.488 0.500; H 0.048 -2.880 -0.982; C -3.933 0.819 1.343; C -2.764 0.755 0.400; O -1.623 0.646 0.915; C -2.954 0.841 -1.005; C -1.855 0.931 -1.833; C -1.970 1.210 -3.301; O -0.628 0.809 -1.412; H -3.701 1.510 2.167; H -4.861 1.123 0.843; H -4.069 -0.183 1.782; H -3.956 0.945 -1.418; H -1.394 2.118 -3.540; H -1.514 0.379 -3.861; H -3.013 1.342 -3.616", "run_times": ["ωB97X-D3(BJ) relaxations of a neutral species, with its vibrations, and its single points in four functionals and with spin–orbit coupling, and its ions at that structure, its Hartree–Fock orbitals and its dipole in small fields, in PySCF (30 atoms): 2,998 s on 16 vCPUs (AMD EPYC).", "ωB97X-D3(BJ) single points of a neutral and its cation, with the neutral's Hartree–Fock orbitals and G0W0 levels, in PySCF (30 atoms): 646 s on 16 vCPUs (AMD EPYC)."]}